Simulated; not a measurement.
{"formula": "Y3Mg2Zn2", "space_group": "C2/m", "property": "optical response and colour of a metal", "method": {"name": "r²SCAN", "program": "dft", "known_error": "In our tests on 21 metals, its reflectance near 633 nm missed the measured one by 4 percentage points in the median, but by 19 to 28 in copper, TiN and AuAl₂, and in an earlier test by 38 in VN."}, "notes": ["The spectrum is that of independent particles, without local fields or spin–orbit coupling. The free electrons' damping isn't calculated, but taken as 0.1 eV. The transitions between bands are smeared by 0.1 eV, and their lifetimes, which would smooth peaks and dips, are left out.", "A reflectance is a flat surface's at normal incidence, and the colour is that of its mirror reflection in daylight. They and ε are means over polarisations. The film is free-standing and has that mean ε, and the sunlight is AM1.5G. The sphere is far smaller than the wavelength, and a value for a range is a mean over photon energy.", "The lowest plasmon is taken as the first energy at which ε₁ rises through zero with an ε₂ under 2, or under 5 if that zero is sharp. The strongest peak of energy loss can lie far higher. Over 8 eV ε₁ often grazes zero, so the plasmon can be many eV wide, and another zero could have counted. Its energy hasn't been tested against measurement."], "values": {"unscreened_plasma_energy_of_free_electrons_eV": 3.07, "least_unscreened_plasma_energy_over_polarisations_eV": 2.78, "polarisation_of_plasmon_and_onset": "in the direction in which the crystal conducts best", "lowest_plasmon_eV": 12.16, "interband_onset_eV": null, "reflectance_percent": {"450 nm": 51, "550 nm": 50, "633 nm": 51, "650 nm": 52}, "permittivity_at_633_nm": {"ε1": -1.1, "ε2": 16}, "interband_ε2": {"0.5 eV": 61, "0.75 eV": 31, "1 eV": 23, "1.25 eV": 20, "1.5 eV": 20, "2 eV": 15, "3 eV": 12, "5 eV": 5.2}, "plasmonic_quality_−ε1/ε2_at_633_nm": 0.07, "colour_CIELAB": {"L*": 76, "a*": 1, "b*": -1, "C*": 1}, "sunlight_absorbed_by_an_opaque_piece_percent": 45, "daylight_through_a_10_nm_film_percent": 29, "width_of_hyperbolic_range_eV": 0.0, "absorption_of_a_small_sphere_in_water_um2_per_um3": {"400 to 700 nm": 19, "700 to 1350 nm": 6.8}, "mean_interband_ε2_from_800_to_2500_nm": 28}, "structure": {"cell": {"a": 10.498, "b": 4.954, "c": 6.49, "beta": 95.1}, "sites": [["Y", "2a", 0, 0, 0], ["Y", "4i", 0.3715, 0, 0.3144], ["Mg", "4i", 0.3146, 0, 0.7994], ["Zn", "4i", 0.1069, 0, 0.4361]], "relaxed_in": "r²SCAN", "starting_structure": "a calculated one from the Alexandria database"}, "ground_state": {"method": "r²SCAN", "program": "dft", "energy_above_hull_meV_per_atom": 58, "magnetic_order": "none"}, "notes_on_the_results": {"notes": ["The free electrons' plasma energy is 3.07 eV (3.6 at 16° from a, 2.8 along b and 2.8 at 11° from c). The plasmon is given for light polarised in the direction in which the crystal conducts best. With the transitions between bands, the lowest plasmon lies at 12.16 eV, where that polarisation's ε₁ rises through zero and ε₂, with the free electrons' part, is 0.22.", "For light polarised in the direction in which the crystal conducts best, the ε₂ of the transitions between bands is already over 1 at 0.3 eV, the lowest energy that is looked at, so no onset is given. A clear window, in which it stays under 1 just above the plasmon, is looked for only where the plasmon lies under 5 eV.", "At 633 nm, by axis, ε is −3.4 + 16i at 47° from a, −0.21 + 15i along b and 0.30 + 16i at 42° from c. Depending on the polarisation, the reflectance runs from 50 to 54%, a contrast of 4 points.", "The absorption of a small sphere of it in water has no strong, clear peak between 0.5 and 5 eV, but rises to 98 μm² per μm³ by 5 eV. The sphere's plasmon needs ε₁ near −3.5 and a small ε₂.", "From 1.15 eV to 2.77 eV, ε₁ is negative for one polarisation and positive for another. But to count as hyperbolic it has to be larger in size than ε₂ in both, and no such range is 0.05 eV wide. Within that stretch it comes nearest at 1.32 eV, where ε is −3.3 + 20i perpendicular to the bc plane and 3.4 + 20i along c."]}, "run_times": {"this_property": ["r²SCAN single point with independent-particle optics (7 atoms, 392 k-points, 196-point k-mesh for the optics, 103 bands, k·p interpolation between the k-points): 79 s on 4 vCPUs (AMD EPYC)."]}}